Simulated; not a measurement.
{"formula": "SrCaNi4Sn2", "space_group": "P-6m2", "property": "plasma frequency and Fermi velocity", "method": {"name": "r²SCAN", "program": "The DFT code and BoltzTraP2 26.3.1", "known_error": "In our tests on 28 metals, its plasma frequencies missed the measured ones by 13% in the median and were mostly too high, most of all in the magnets Fe and FeSn, at 1.7 and 2.6 times the measured."}, "notes": ["BoltzTraP2 interpolated the bands from 637 irreducible k-points. The sums over the Fermi surface are at 300 K, without spin–orbit coupling. The plasma frequency is Drude's, unscreened. All electrons are taken to have one mean free path λ, which isn't calculated. Correlations that make electrons heavier are left out."], "values": {"plasma_frequency_eV": 4.97, "rms_fermi_velocity_1e5_m_per_s": 5.78, "resistivity_times_mean_free_path_1e-16_ohm_m2": 12.0, "lowest_plasma_frequency_eV": 2.16, "highest_plasma_frequency_eV": 5.89, "resistivity_times_mean_free_path_along_best_axis_1e-16_ohm_m2": 8.71, "resistivity_times_mean_free_path_along_worst_axis_1e-16_ohm_m2": 49.8}, "structure": {"cell": {"a": 4.331, "c": 10.166}, "sites": [["Sr", "1a", 0, 0, 0], ["Ca", "1d", "1/3", "2/3", 0.5], ["Ni", "2g", 0, 0, 0.2927], ["Ni", "2h", "1/3", "2/3", 0.2262], ["Sn", "2i", "2/3", "1/3", 0.2596]], "relaxed_in": "r²SCAN", "starting_structure": "a calculated one from the Open Quantum Materials Database"}, "ground_state": {"method": "r²SCAN", "program": "dft", "energy_above_hull_meV_per_atom": 65, "magnetic_order": "none"}, "notes_on_the_results": {"notes": ["The plasma frequency is 5.89 eV in the ab plane and 2.16 along c, with a root mean square of 4.97. On their own k-mesh, these sums have 0.58 states per eV and atom at the Fermi level.", "The resistivity times λ is 8.71 × 10⁻¹⁶ Ω m² in the ab plane and 49.8 along c, with a harmonic mean of 12.0."]}, "run_times": {"this_property": ["r²SCAN single point with band energies, 2 runs (8 atoms, 324 k-points): 24 s (bands at 48 k-points) and 35 s (bands at 108 k-points) on 4 vCPUs (AMD EPYC).", "r²SCAN single point with band energies, 5 runs (8 atoms, 324 k-points): from 16 s (bands at 240 k-points) to 42 s (bands at 320 k-points) on 16 vCPUs, summing to 2.2 min.", "BoltzTraP2, band interpolation and Boltzmann transport, 4 runs (8 atoms, 5 bands): from 5 s (48 irreducible k-points) to 7 s (637 irreducible k-points) on 4 vCPUs (AMD EPYC), summing to 22 s.", "Together these used 40 vCPU-minutes."]}}